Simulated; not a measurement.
{"conductor": "Au (fcc)", "boundary": "Σ9 (221)[1-10] symmetric tilt boundary", "disorientation_deg": 38.9, "series": ["The resistance of grain boundaries in Au (fcc): symmetric tilt about [1-10]", "The resistance of grain boundaries in Au (fcc): the misorientation of the (114) twin, on other planes through [1-10]", "The resistance of the Σ9 (221)[1-10] symmetric tilt boundary in cubic conductors"], "method": "Landauer transmission at zero bias between two semi-infinite perfect crystals, from plane-wave PAW DFT in our DFT code, in r²SCAN, PBEsol, LAK (the meta-GGA of Lebeda, Aschebrock and Kümmel) and PBEsol+SOC (with spin–orbit coupling), all on one structure. The junction's potential comes from a slab of 72 atoms, with about 15 Å or more of each crystal, k-points that span 38 Å or more, a Gaussian smearing of 0.1 eV and no search for lower electronic states. Each crystal's potential comes from a bulk run of its own. The plane waves fade out smoothly around 420 eV in r²SCAN, 330 eV in PBEsol, 570 eV in LAK and 330 eV in PBEsol+SOC. The conductance per area, G, is averaged over the electrons' energies at 300 K, with the atoms at rest, and is summed over 557 inequivalent k-points in r²SCAN, which the program refined. With G₁ and G₂ the perfect crystals' ballistic conductances, the specific resistance is 1/G − (1/G₁ + 1/G₂)/2, a formula that takes the arriving electrons' directions to be randomised. 1 fΩ m² is 10⁻¹⁵ Ω m². In r²SCAN, PBEsol, LAK and PBEsol+SOC we left out the program's second self-consistent run, at 300 K and on refined k-points.", "structure_found_by": "The clean boundary is flat, ordered and at 0 K. 3,316 trials on interatomic potentials, ranked by the learned potential PET-MAD, proposed its forms. r²SCAN relaxed the best in a periodic bicrystal, whose boundaries are about 13 Å apart, and this is the lowest that ended soundly, or the simplest that ties with it. It was then set between two perfect crystals at r²SCAN's lattice, which were held at the offset of that bicrystal's grains, and r²SCAN relaxed the 20 Å between them again, in a slab with about 7 Å or more of each.", "tests": "On 15 ordered grain boundaries in 11 conductors, 25 Å of each crystal in the slab changed the resistance by at most 0.5%. Relaxing a region about 10 Å thicker around each of those boundaries changed its resistance by at most 2%. As a second code, SIESTA with TBtrans repeated 200 of our smaller ordered boundaries in PBEsol, on the same structures and by the same formula. Of those, 95 had a guest, and 183 were drawn at random. It gave no result on 2 more. Our DFT code's whole resistance differed from SIESTA's by a median 1.3%, and by at most 20%.", "lab_check": "This method missed its lab check. As a share of what measured polycrystals show for each boundary crossed, which is itself uncertain by up to twofold, the median resistance of clean coincidence boundaries was about 90% in Al, 20% in Cu and 20% in Ni. Against less certain measurements it was about 50% in Au and 80% in Mo. Aluminium's coherent twin resisted 9 times as much as in its one measurement, in each of two programs. Earlier studies by this method missed too, as real boundaries in bulk metals resisted more than the calculated ones.", "results": {"r²SCAN": {"specific_resistance_fOhm_m2": 0.343, "conductance_per_fOhm_m2": 0.6718, "perfect_crystal's_ballistic_conductance_per_fOhm_m2": 0.873, "percent_of_channels_reflected": 23.1, "program's_estimate_of_the_k_sum's_error_in_the_conductance_percent": 0.4}, "PBEsol": {"specific_resistance_fOhm_m2": 0.357, "conductance_per_fOhm_m2": 0.6644, "perfect_crystal's_ballistic_conductance_per_fOhm_m2": 0.871, "percent_of_channels_reflected": 23.7, "program's_estimate_of_the_k_sum's_error_in_the_conductance_percent": 0.3}, "LAK": {"specific_resistance_fOhm_m2": 0.333, "conductance_per_fOhm_m2": 0.6785, "perfect_crystal's_ballistic_conductance_per_fOhm_m2": 0.876, "percent_of_channels_reflected": 22.6, "program's_estimate_of_the_k_sum's_error_in_the_conductance_percent": 0.3}, "PBEsol+SOC": {"specific_resistance_fOhm_m2": 0.384, "conductance_per_fOhm_m2": 0.6511, "perfect_crystal's_ballistic_conductance_per_fOhm_m2": 0.868, "percent_of_channels_reflected": 25.0, "program's_estimate_of_the_k_sum's_error_in_the_conductance_percent": 0.5}}, "range_across_methods_as_percent_of_their_mean": 14.6, "resistivity_that_one_such_boundary_across_a_line_every_10_nm_would_add_uOhm_cm": {"r²SCAN": 3.43, "PBEsol": 3.57, "LAK": 3.33, "PBEsol+SOC": 3.84}, "copper_calculated_likewise": {"boundary": "Σ9 (221)[1-10] symmetric tilt boundary", "specific_resistance_fOhm_m2": {"r²SCAN": 0.248, "PBEsol": 0.245, "LAK": 0.253}, "this_boundary's_over_that": {"r²SCAN": 1.4, "PBEsol": 1.5, "LAK": 1.3}}, "the_boundary": {"about": "In r²SCAN, for the clean boundary in the periodic bicrystal. A bond joins atoms within 3.52 Å. An atom is disturbed if its neighbours lie, as a root mean square, over a tenth of the shortest bond from their places in either grain.", "lattice_constants_A": [4.124, 4.124, 4.124], "energy_J_m2": 0.301, "excess_volume_A3_per_A2": 0.35, "repeat's_area_A2": 25.5, "the_boundary's_plane_is": "a glide plane", "disturbed_atoms_per_nm2": 31.4, "net_bonds_missing_per_nm2": 23.5, "shortest_distances_A": {"bicrystal": {"Au–Au": 2.75}, "bulk": {"Au–Au": 2.92}}}, "its_electrons": {"method": "r²SCAN", "percent_reflected_at_0.15_eV_below_the_Fermi_level_at_it_and_0.15_eV_above": [22, 23, 24], "least_and_most_Bader_charge_e": {"between_the_crystals": {"Au": [-0.02, 0.01]}, "in_the_lower_crystal": {"Au": 0.0}}}, "structure": {"repeat_in_the_plane_A": [[2.9164, 0.0, 0.0], [0.0, 8.7493, 0.0]], "lower_crystal": {"fills_the_heights_below_A": 3.61, "vectors_A": [[-2.9164, 0.0, 0.0], [0.0, -8.7493, 0.0], [1.4582, 2.4304, 0.6874]], "atoms_A": [["Au", 0.729, 6.562, 6.703]]}, "atoms_between_A": [["Au", 0.729, 5.593, 3.951], ["Au", 2.187, 8.016, 4.639], ["Au", 0.729, 1.7, 5.315], ["Au", 2.187, 4.138, 6.009], ["Au", 0.729, 6.552, 6.707], ["Au", 2.187, 0.246, 7.373], ["Au", 0.729, 2.696, 8.055], ["Au", 2.187, 5.099, 8.799], ["Au", 0.729, 7.52, 9.425], ["Au", 2.187, 1.244, 10.077], ["Au", 0.729, 3.689, 10.891], ["Au", 2.187, 6.04, 11.591], ["Au", 0.729, 8.499, 12.133], ["Au", 2.187, 2.127, 12.79], ["Au", 0.729, 6.502, 14.023], ["Au", 2.187, 4.124, 14.68], ["Au", 0.729, 1.665, 15.222], ["Au", 2.187, 8.064, 15.922], ["Au", 0.729, 5.618, 16.736], ["Au", 2.187, 3.146, 17.388], ["Au", 0.729, 0.724, 18.014], ["Au", 2.187, 7.071, 18.758], ["Au", 0.729, 4.621, 19.44], ["Au", 2.187, 2.177, 20.106], ["Au", 0.729, 8.513, 20.804], ["Au", 2.187, 6.075, 21.498], ["Au", 0.729, 3.642, 22.174], ["Au", 2.187, 1.219, 22.862]], "upper_crystal": {"fills_the_heights_above_A": 23.203, "vectors_A": [[2.9164, 0.0, 0.0], [0.0, 8.7493, 0.0], [-1.4582, -2.4304, 0.6874]], "atoms_A": [["Au", 2.187, 2.187, 20.11]]}}, "run_times": ["r²SCAN relaxation between two leads, in our DFT code (48 atoms): 41 s on 16 vCPUs (AMD EPYC).", "r²SCAN transmission in our DFT code (72 atoms): 648 s on 16 vCPUs (Intel Xeon 6975P-C).", "PBEsol transmission in our DFT code (72 atoms): 927 s on 16 vCPUs (Intel Xeon Platinum 8488C).", "LAK transmission in our DFT code (72 atoms): 959 s on 16 vCPUs (Intel Xeon 6975P-C).", "PBEsol+SOC transmission in our DFT code (72 atoms): 1,397 s on 32 vCPUs (AMD EPYC)."]}